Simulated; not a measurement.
{"formula": "CuCoP2O7", "space_group": "P1", "property": "refractive index and optical absorption", "method": {"name": "r²SCAN+U by independent particles, moved to HSE06's gap, without excitons, local fields, phonons or spin–orbit coupling", "program": "dft", "known_error": "We have no test on magnets, and in our tests on 54 other crystals with direct gaps over 1.2 eV, it missed the refractive index measured below the gap by 3% on average."}, "notes": ["The onsets share the error of HSE06's gap. In our tests on 44 magnetic insulators of 3d metals, HSE06 missed the measured gap, mostly an edge of absorption, by 0.7 eV on average, and was usually too wide.", "The remaining notes are on the crystal's structure and ground state.", "r²SCAN binds monovalent Cu in oxides too weakly against divalent Cu and the metal, by about 0.1 eV for each Cu atom in our test against measurement. So it makes Cu₂O unstable against CuO and Cu, though the real one is stable.", "r²SCAN+U can choose the wrong magnetic order, or give one to a crystal that really has none."], "caution": "Some of these results are doubtful; see the notes after them.", "values": {"refractive_index_at_long_wavelengths": 1.77, "electronic_permittivity": 3.12, "refractive_index_at_589_nm": 1.81, "refractive_index_at_589_nm_by_polarisation": {"at 45° from a": 1.7, "at 48° from a": 1.84, "at 36° from b": 1.88}, "birefringence_at_long_wavelengths": 0.136, "birefringence_at_589_nm": 0.175, "abbe_number": 18, "onset_of_direct_absorption_at_1_per_μm_eV": 3.12, "onset_above_band_gap_eV": 0.03, "onset_of_direct_absorption_at_10_per_μm_eV": 3.68, "direct_absorption_at_589_nm_per_μm": 0, "efficiency_of_an_ideal_solar_cell_0.5_μm_thick_by_direct_absorption_percent": 3.2}, "structure": {"cell": {"a": 4.553, "b": 5.234, "c": 5.409, "alpha": 101.3, "beta": 100.85, "gamma": 101.11}, "sites": [["Cu", "1a", 0, 0, 0], ["Co", "1a", 0.9899, 0.6452, 0.4061], ["P", "1a", 0.4231, 0.512, 0.8951], ["P", "1a", 0.6039, 0.0998, 0.4764], ["O", "1a", 0.2427, 0.3544, 0.0471], ["O", "1a", 0.2398, 0.671, 0.7518], ["O", "1a", 0.2906, 0.9322, 0.3091], ["O", "1a", 0.5322, 0.3079, 0.6959], ["O", "1a", 0.7277, 0.6954, 0.068], ["O", "1a", 0.7883, 0.2534, 0.325], ["O", "1a", 0.7876, 0.9318, 0.6182]], "relaxed_in": "r²SCAN+U (U = 2.3 eV on Co)", "starting_structure": "a calculated one from the Alexandria database"}, "ground_state": {"method": "r²SCAN+U", "program": "dft", "energy_above_hull_meV_per_atom": 25, "magnetic_order": "antiferromagnetic"}, "notes_on_the_results": {"notes": ["Every transition is moved up by 1.79 eV, which makes the least direct gap 3.12 eV, as in HSE06. The band gap in HSE06 is 3.10 eV, and without phonons nothing is absorbed between the two.", "The transition across r²SCAN+U's least direct gap is weak: its Kane energy 2|p|²/m is 0.01 eV, as a mean over polarisations. No transition at that point up to 3.0 eV higher has a mean Kane energy of 1 eV.", "The polarisations' onsets lie close together: their spread, from where one reaches 1 per μm to where all do, is 0.04 eV.", "Up to 10 eV, the mean ε₂, smoothed by 0.1 eV, has peaks of 0.75 at 3.3 eV, 1.0 at 4.1 eV, 0.54 at 6.2 eV and 0.74 at 7.6 eV.", "Sunlight (AM1.5G) offers 1.4 mA/cm² above the band gap of 3.10 eV, of which a film 500 nm thick on a mirror, with no reflection at its front, absorbs 1.3. With only the radiative loss of a perfect absorber with that gap, a film's efficiency would be 3.2%. That is as uncertain as the absorption near the edge.", "The shift exceeds the gap that it corrects, so the strength of the absorption near the edge is uncertain. Where that absorption is strong, the index is uncertain too, even at long wavelengths. In a magnet one shift for all transitions is crude, and those within an ion's own shell, which colour many such crystals, are missing.", "The remaining notes are on the crystal's structure and ground state.", "The crystal lies 25 meV per atom above another structure of this formula, one built by analogy with a form of ZnCoP₂O₇, in space group P2_1/c.", "The crystal has moments on Cu, which has no U, and in our tests on such compounds the gap in r²SCAN+U was typically a third of HSE06's."]}, "run_times": {"this_property": ["HSE06 single point with band energies (22 atoms, 36 k-points, bands at 7 k-points, spin-polarised): 2.2 min on 16 vCPUs (AMD EPYC).", "r²SCAN+U single point with independent-particle optics, 2 runs (22 atoms, 168 k-points, spin-polarised): 1.9 min (1 k-point for the optics, 38 empty bands) and 30 min (67 empty bands, k·p interpolation between the k-points) on 16 vCPUs (AMD EPYC).", "Together these used 9.2 vCPU-hours."]}}